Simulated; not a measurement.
{"formula": "CsSbBr6", "space_group": "C2/m", "property": "Mössbauer parameters", "of": {"nucleus": "121Sb"}, "method": {"name": "r²SCAN+rVV10", "program": "dft", "known_error": "In our tests its isomer shifts missed 16 measured ones by 0.5 mm/s on average, and its quadrupole couplings missed 83 measured ones of various elements, three of them Sb's, by 10% in the median."}, "notes": ["The parameters are for atoms at rest. Velocities are for the γ ray of 37.13 keV. The coupling is eQVzz, for the ground level's tabulated quadrupole moment Q of −543 mb (Stone, IAEA, INDC(NDS)-0833, 2021).", "The isomer shift is against InSb, from the density at the nucleus by a straight line that is fitted to the measured shifts of 16 sites. In our tests that line put InSb itself at +0.47 mm/s, and not at zero. How well it ranks similar crystals hasn't been tested.", "Spin–orbit coupling is left out, which can move the gradients at and beside Sb. In our tests it moved some heavy elements' by next to nothing, and Bi's in Bi₂Se₃ by over half."], "caution": "The crystal's structure or ground state is in some doubt; see the notes after the results.", "values": {"sites": {"Sb": {"isomer_shift_mm_per_s": 2.63, "quadrupole_coupling_mm_per_s": -1.17, "Vzz_1e21_V_per_m2": 2.68, "asymmetry": 0.1, "Vzz_axis": "towards a neighbouring Br"}}}, "structure": {"cell": {"a": 10.115, "b": 10.019, "c": 7.14, "beta": 124.82}, "sites": [["Cs", "2a", 0, 0, 0], ["Sb", "2b", 0, 0.5, 0], ["Br", "4i", 0.1944, 0, 0.6763], ["Br", "8j", 0.0438, 0.3207, 0.7834]], "relaxed_in": "r²SCAN+rVV10", "starting_structure": "a calculated one from the Alexandria database"}, "ground_state": {"method": "r²SCAN+rVV10", "program": "dft", "energy_above_hull_meV_per_atom": 39, "magnetic_order": "none"}, "notes_on_the_results": {"notes": ["By Löwdin's projections, Sb's valence shell holds 1.41 s and 2.36 p electrons, of which the p orbital along the axis of Vzz holds 0.78 electrons, and the two across it 0.79 each on average. These counts move charge from anions to cations, so they compare only between sites with like neighbours, and to about 0.03 electron. In our tests an imbalance of under 0.2 electron followed the gradient poorly. In a few test crystals an s electron was worth about −19 mm/s of shift, and a p electron +1.", "The remaining notes are on the crystal's structure and ground state.", "The crystal lies 39 meV per atom above another structure of this formula, one built by analogy with a form of CsSbCl₆, in space group C2/c.", "At its size, the gap in r²SCAN+rVV10 is typically 20 to 40% too narrow, by our tests, and can be under half the real one."]}, "run_times": {"this_property": ["r²SCAN+rVV10 single point with electric field gradients (8 atoms, 144 k-points): 43 s on 4 vCPUs (Intel Xeon).", "r²SCAN+rVV10 single point (8 atoms, 144 k-points): 38 s on 4 vCPUs (Intel Xeon).", "Together these used 5.4 vCPU-minutes."]}}